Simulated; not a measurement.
{"formula": "C14H12O8SZn", "space_group": "P2/c", "property": "refractive index and optical absorption", "method": {"name": "r²SCAN+rVV10 by independent particles, moved to HSE06's gap, without excitons, local fields, phonons or spin–orbit coupling", "program": "dft", "known_error": "In our tests on 54 crystals with direct gaps over 1.2 eV, it missed the refractive index measured below the gap by 3% on average, while Abbe numbers were about a quarter too high, and absorption near the edge was often only half the measured."}, "notes": ["Local fields would lower the index and the absorption most for light polarised perpendicular to its chains.", "Coordinates of k are in the reciprocal axes of the conventional cell.", "The remaining notes are on the crystal's structure and ground state.", "The gap in r²SCAN+rVV10 is typically 20 to 30% too narrow, by our tests."], "structure": {"cell": {"a": 13.032, "b": 4.922, "c": 12.026, "beta": 116.23}, "sites": [["Zn", "2e", 0, 0.0423, 0.25], ["H", "4g", 0.0712, 0.2388, 0.6028], ["H", "4g", 0.0992, 0.4001, 0.7302], ["H", "4g", 0.1357, 0.3251, 0.1149], ["H", "4g", 0.2879, 0.0094, 0.2502], ["H", "4g", 0.3236, 0.4887, 0.9057], ["H", "4g", 0.4751, 0.1747, 0.039], ["C", "4g", 0.1346, 0.3642, 0.4292], ["C", "4g", 0.2117, 0.2976, 0.1014], ["C", "4g", 0.2222, 0.4341, 0.0053], ["C", "4g", 0.2958, 0.118, 0.176], ["C", "4g", 0.316, 0.3846, 0.981], ["C", "4g", 0.39, 0.0762, 0.1524], ["C", "4g", 0.4008, 0.2065, 0.0555], ["O", "4g", 0.0711, 0.229, 0.6854], ["O", "4g", 0.0688, 0.2531, 0.4659], ["O", "4g", 0.1287, 0.3059, 0.3223], ["O", "4g", 0.4567, 0.2917, 0.8245], ["S", "2f", 0.5, 0.8542, 0.25]], "relaxed_in": "r²SCAN+rVV10", "starting_structure": "a measured one from the Crystallography Open Database"}, "values": {"refractive_index_at_long_wavelengths": 1.79, "electronic_permittivity": 3.2, "refractive_index_at_589_nm": 1.84, "refractive_index_at_589_nm_by_polarisation": {"along b": 1.75, "at 45° from c": 1.84, "at 19° from a": 1.92}, "birefringence_at_long_wavelengths": 0.155, "birefringence_at_589_nm": 0.168, "abbe_number": 21, "onset_of_direct_absorption_at_1_per_μm_eV": 4.37, "onset_above_band_gap_eV": 0.0, "onset_of_direct_absorption_at_10_per_μm_eV": 4.4, "direct_absorption_at_589_nm_per_μm": 0, "efficiency_of_an_ideal_solar_cell_0.5_μm_thick_by_direct_absorption_percent": 0.0}, "ground_state": {"method": "r²SCAN+rVV10", "program": "dft", "energy_above_hull_meV_per_atom": 194, "magnetic_order": "none"}, "notes_on_the_results": {"notes": ["Every transition is moved up by 0.76 eV, which makes the least direct gap 4.37 eV, as in HSE06. That is also its band gap.", "The transition across r²SCAN+rVV10's least direct gap, at the zone-boundary point k = (0, 0.5, 0), is allowed: its Kane energy 2|p|²/m is 1.08 eV, as a mean over polarisations. That is summed over the 2 transitions within about 0.03 eV of the lowest. Another strong transition lies only 0.10 eV higher, and isn't counted.", "Some polarisation reaches 1 per μm at 4.37 eV, and at 4.54 eV all of them do, a spread of 0.17 eV. The first polarisation lies at 49° from a and the last along b, 90° apart.", "Up to 11 eV, the mean ε₂, smoothed by 0.1 eV, has 5 peaks, of which the lowest in energy and the most prominent are 4.0 at 4.7 eV, 3.0 at 5.2 eV, 4.3 at 6.2 eV and 1.2 at 7.6 eV.", "The onsets share the error of HSE06's gap. In our tests on crystals other than halides to which it gave 4 to 6 eV, HSE06 missed 14 measured band gaps by 0.4 eV on average, nearly always too narrow, and 28 edges of absorption by as much, either way."]}, "run_times": {"this_property": ["HSE06 single point with band energies (72 atoms, 12 k-points, bands at 6 k-points): 34 s on 32 vCPUs (AMD EPYC).", "r²SCAN+rVV10 single point with independent-particle optics (72 atoms, 32 k-points, 16-point k-mesh for the optics, 304 bands, k·p interpolation between the k-points): 58 s on 16 vCPUs (AMD EPYC).", "r²SCAN+rVV10 single point with independent-particle optics (72 atoms, 32 k-points, 1 k-point for the optics, 107 empty bands): 41 s on 16 vCPUs (AMD EPYC).", "Together these used 45 vCPU-minutes."]}}